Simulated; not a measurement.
{"series": "Al(N(CH3)2)(Cp)* (Cp is cyclopentadienyl, C5H5), on the clean faces of conductors", "what_changes": "the face", "about": "These values are gathered from the members' own records, and the series may have further members that aren't given here. A pair of members is compared in the methods that have both. The methods disagree on it if two put it in opposite orders, each by more than any stated margin, and it's otherwise too close to tell if one is within that margin. Signs are counted likewise. A percentage is null where the mean size is within the margin. Agreement between methods doesn't show that they're right.", "quantities": [{"quantity": "the energy of Al(solid) + 7 CH4(g) + NH3(g) → Al(N(CH3)2)(Cp)* + 10 H2(g), in eV", "methods_and_checks": ["Plane-wave PAW DFT. rev-vdW-DF2 made the structures and vibrations, from starts that learned potentials proposed, and r²SCAN+rVV10, optB88-vdW and RPBE are single points on those structures. optB88-vdW is close kin to rev-vdW-DF2, so their agreement shows little, and RPBE has no dispersion, so it binds large fragments too weakly. A star marks what is adsorbed. Each fragment is alone in its cell on a clean face, where a film that grows is crowded and rough. Energies are electronic, with no zero-point energy unless they say so. Against 9 binding energies of H, O and small molecules on Ru, Rh and Ir, derived from measurements, the mean absolute error was 0.33 eV (29% of the mean size) in rev-vdW-DF2, 0.49 (43%) in r²SCAN+rVV10, 0.33 (29%) in optB88-vdW and 0.29 (25%) in RPBE. In rev-vdW-DF2, all of them were too strong. RPBE's error is mostly that of NH₃ and two alkanes, which it binds too weakly or not at all. In rev-vdW-DF2, 7 differences between them of over 0.2 eV (0.61 on average) were 25% off, and 100% had the right sign. So rev-vdW-DF2 missed our pass mark (0.2 eV and 25%, with differences under 50% off and 85% right in sign). Trends between faces are barely tested. No measured case had a halogen, a precursor or a large ligand, or was on Mo or a compound. In all 26 whole reactions that were checked against tabulated enthalpies (of metal halides, carbonyls and RuO₄), all four methods put the way from the gaseous precursor to the film too far uphill, by a mean 1.6 to 1.9 eV a molecule (47% to 57% of the mean size). Their spread doesn't show this error, and how it's shared among the steps is unknown."], "members": [{"member": "Al₃Sc(111)", "rev-vdW-DF2": 5.83, "r²SCAN+rVV10": 6.75, "optB88-vdW": 5.59, "RPBE": 8.26}, {"member": "Al₃Ta(110)", "rev-vdW-DF2": 5.49, "r²SCAN+rVV10": 6.38, "optB88-vdW": 5.31, "RPBE": 7.94}, {"member": "Al₃Ti(110)", "rev-vdW-DF2": 5.31, "r²SCAN+rVV10": 6.22, "optB88-vdW": 5.14, "RPBE": 7.74}, {"member": "CoAl(110)", "note": "It has a ring that lies on the slab, and holds its Al by only one carbon, so it's well on the way to splitting.", "rev-vdW-DF2": 4.58, "r²SCAN+rVV10": 5.13, "optB88-vdW": 4.59, "RPBE": 7.37}, {"member": "D0₂₃-ZrAl₃(110)", "rev-vdW-DF2": 5.31, "r²SCAN+rVV10": 6.22, "optB88-vdW": 5.14, "RPBE": 7.7}, {"member": "IrAl(110)", "note": "It has a ring that lies on the slab, and holds its Al by only one carbon, so it's well on the way to splitting.", "rev-vdW-DF2": 4.29, "r²SCAN+rVV10": 4.79, "optB88-vdW": 4.33, "RPBE": 7.01}, {"member": "NiAl(100)", "note": "It has a ring that lies on the slab, and holds its Al by only one carbon, so it's well on the way to splitting.", "rev-vdW-DF2": 4.38, "r²SCAN+rVV10": 5.26, "optB88-vdW": 4.1, "RPBE": 7.31}, {"member": "NiAl(110)", "rev-vdW-DF2": 5.45, "r²SCAN+rVV10": 6.25, "optB88-vdW": 5.2, "RPBE": 7.95}, {"member": "Ni₂Al₃(10-11)", "rev-vdW-DF2": 5.36, "r²SCAN+rVV10": 6.27, "optB88-vdW": 5.08, "RPBE": 7.89}, {"member": "RhAl(110)", "rev-vdW-DF2": 5.01, "r²SCAN+rVV10": 5.82, "optB88-vdW": 4.74, "RPBE": 7.54}, {"member": "RuAl(100)", "rev-vdW-DF2": 5.83, "r²SCAN+rVV10": 6.77, "optB88-vdW": 5.55, "RPBE": 8.24}, {"member": "RuAl(110)", "note": "It has a ring that lies on the slab, and holds its Al by only one carbon, so it's well on the way to splitting. In DFT 2 of its 4 starts didn't stay whole, and the lowest of those became Al(N(CH3)2)* + (Cp)*, so this minimum may be a high and short-lived one, whose energy is no guide to how strongly the face binds it.", "rev-vdW-DF2": 4.38, "r²SCAN+rVV10": 5.17, "optB88-vdW": 4.33, "RPBE": 7.55}, {"member": "γ-TiAl(110)", "rev-vdW-DF2": 5.33, "r²SCAN+rVV10": 6.2, "optB88-vdW": 5.13, "RPBE": 7.71}, {"member": "η₂-CuAl(001)", "rev-vdW-DF2": 5.56, "r²SCAN+rVV10": 6.51, "optB88-vdW": 5.23, "RPBE": 8.01}, {"member": "θ-CuAl₂(001)", "rev-vdW-DF2": 5.76, "r²SCAN+rVV10": 6.73, "optB88-vdW": 5.41, "RPBE": 8.01}, {"member": "θ-CuAl₂(101)", "rev-vdW-DF2": 5.84, "r²SCAN+rVV10": 6.52, "optB88-vdW": 5.6, "RPBE": 8.17}], "agreement": {"margin": 0.05, "all methods but RPBE": {"on_each_member's_sign": {"agree": 16, "disagree": 0}, "on_each_pair's_order": {"agree": 95, "disagree": 5, "too_close_to_tell": 20}}, "all methods": {"on_each_member's_sign": {"agree": 16, "disagree": 0}, "on_each_pair's_order": {"agree": 92, "disagree": 8, "too_close_to_tell": 20}}, "r²SCAN+rVV10 against rev-vdW-DF2": {"on_each_member's_sign": {"agree": 16, "disagree": 0}, "on_each_pair's_order": {"agree": 99, "disagree": 2, "too_close_to_tell": 19}, "mean_difference": 0.83, "mean_absolute_difference_as_percent_of_the_mean_size": 15.9, "mean_absolute_difference_in_changes_between_members_as_percent_of_their_mean_size": 23.9}, "optB88-vdW against rev-vdW-DF2": {"on_each_member's_sign": {"agree": 16, "disagree": 0}, "on_each_pair's_order": {"agree": 105, "disagree": 2, "too_close_to_tell": 13}, "mean_difference": -0.203, "mean_absolute_difference_as_percent_of_the_mean_size": 4.0, "mean_absolute_difference_in_changes_between_members_as_percent_of_their_mean_size": 20.5}, "RPBE against rev-vdW-DF2": {"on_each_member's_sign": {"agree": 16, "disagree": 0}, "on_each_pair's_order": {"agree": 105, "disagree": 1, "too_close_to_tell": 14}, "mean_difference": 2.54, "mean_absolute_difference_as_percent_of_the_mean_size": 48.6, "mean_absolute_difference_in_changes_between_members_as_percent_of_their_mean_size": 41.5}}}]}